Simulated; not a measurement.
{"formula": "Cs3Re2OCl10", "space_group": "I4/mmm", "property": "effective masses", "method": {"name": "r²SCAN+rVV10 without spin–orbit coupling or phonons, as the bare bands' conductivity masses, averaged over each edge's carriers at 300 K", "program": "The DFT code and BoltzTraP2 26.3.1", "known_error": "We have no test on magnets or on bands as narrow as its electrons' and holes', whose masses depend strongly on the functional, and whose real carriers often hop as small polarons."}, "notes": ["A carrier's mass is the harmonic mean over directions.", "The distance to the next band is the least at one k-point, among the states within 0.1 eV of the edge.", "The masses are averaged over magnetic domains.", "Spin–orbit coupling on its heavy atoms can change the masses markedly.", "The moments are held in their order, which a real crystal may have lost at 300 K. Another order, even of nearly the same energy, can halve or double a heavy mass.", "Values are capped at 50 mₑ. A heavier mass is only rough, and the interpolation's noise can make it far too light.", "The remaining notes are on the crystal's structure and ground state.", "Without a U, the gap in r²SCAN+rVV10 of a compound with moments on an open d shell can be several times too narrow.", "The magnetic orders were compared without spin–orbit coupling, which is strong on Re, and can change which is lowest.", "r²SCAN+rVV10 can choose the wrong magnetic order, or give one to a crystal that really has none."], "caution": "Some of these results are doubtful; see the notes after them.", "structure": {"cell": {"a": 7.38, "c": 17.305}, "sites": [["Cs", "2a", 0, 0, 0], ["Cs", "4d", 0, 0.5, 0.25], ["Re", "4e", 0, 0, 0.3938], ["O", "2b", 0, 0, 0.5], ["Cl", "4e", 0, 0, 0.2555], ["Cl", "16m", 0.2257, 0.2257, 0.3891]], "relaxed_in": "r²SCAN+rVV10", "starting_structure": "a measured one from the Crystallography Open Database"}, "values": {"electron_mass_mₑ": 44, "electron_masses_by_direction_mₑ": {"in the ab plane": "over 50", "along c": 20}, "electron_density_of_states_mass_mₑ": 11, "effective_density_of_conduction_states_at_300_K_per_cm3": 8.7e+20, "distance_to_the_next_conduction_band_of_its_spin_eV": 0.71, "hole_mass_mₑ": 4.6, "hole_masses_by_direction_mₑ": {"in the ab plane": 12, "along c": 2.0}, "hole_density_of_states_mass_mₑ": 4.9, "effective_density_of_valence_states_at_300_K_per_cm3": 2.7e+20, "distance_to_the_next_valence_band_of_its_spin_eV": 0.14}, "ground_state": {"method": "r²SCAN+rVV10", "program": "dft", "energy_above_hull_meV_per_atom": 45, "magnetic_order": "antiferromagnetic"}, "notes_on_the_results": {"notes": ["Electrons: 110 mₑ in the ab plane and 20.3 along c, with a harmonic mean of 44.3. Their density-of-states mass, with all bands and valleys, is 10.6 mₑ. At the edge's own wavevector, the next band of its spin lies 0.76 eV higher. Among the states within 0.1 eV of the edge, that vertical distance falls to about 0.71 eV.", "The gap of these bands, 0.30 eV, is well under HSE06's, 1.30, so their edges may be other states than the real ones, or have other shapes.", "The magnetic cell is twice as large as the crystal's primitive cell. That folds the bands, so the next band can be the same one, brought from another wavevector.", "The remaining notes are on the crystal's structure and ground state.", "A distortion to a lower symmetry shifts atoms by up to 0.03 Å, which is averaged out in the structure that is given.", "The ground state's band edges weren't searched for again with spin–orbit coupling, so its gap with that may be too wide."]}, "run_times": {"this_property": ["r²SCAN+rVV10 single point with band energies, 4 runs (32 atoms, 64 k-points, spin-polarised): from 72 s (bands at 18 k-points) to 7.2 min (bands at 320 k-points) on 16 vCPUs (AMD EPYC), summing to 19 min.", "BoltzTraP2, band interpolation and Boltzmann transport (32 atoms, 10 bands, 96 irreducible k-points): 3 s on 4 vCPUs (AMD EPYC).", "Together these used 5.1 vCPU-hours."]}}